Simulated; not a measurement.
{"fragment": "CH2CNHC", "formula": "C3H3N", "face": "CoSi(100)", "about": "Part of a network of reactions for the thermal atomic layer deposition of CoSi on itself. The slab was cut from the crystal at rev-vdW-DF2's lattice (a = 4.419 Å), and is 7.5 Å thick, with its lowest 50% of atoms held and Co and Si outermost. In rev-vdW-DF2 it had the lowest surface energy, by only 1 to 3%, of 29 endings of 6 low-index faces that aren't polar, each in its smallest cell, at chemical potentials midway between those of the film's equilibria with its two neighbouring solids. In rev-vdW-DF2's tests of this slab with Cl, CO and an adatom, a finer k-mesh than the energies' moved an energy of adsorption by up to 0.008 eV (0.5%), a wider cell (where the site was the same) by 0.005 eV (0.3%), and more held layers by 0.01 eV (0.7%), where the percentages are of those energies' mean size. The clean slab has no moment in rev-vdW-DF2, but r²SCAN+rVV10 has a magnetic state that is 20 meV an atom lower, which isn't used.", "method": "Plane-wave PAW DFT. rev-vdW-DF2 made the structures and vibrations, from starts that learned potentials proposed, and r²SCAN+rVV10, optB88-vdW and RPBE are single points on those structures. optB88-vdW is close kin to rev-vdW-DF2, so their agreement shows little, and RPBE has no dispersion, so it binds large fragments too weakly. A star marks what is adsorbed. Each fragment is alone in its cell on a clean face, where a film that grows is crowded and rough. Energies are electronic, with no zero-point energy unless they say so. The slab is Co48Si48, with its lowest 48 atoms held, in a cell of 1.17 nm² by 25 Å, with a dipole correction. Its k-mesh is 2×2 shifted for structures and 3×3 for energies, which are extrapolated from a Gaussian smearing of 0.2 eV. Each energy had a search for lower electronic states. rev-vdW-DF2's also tested for a magnet, and the other methods have spin only where it found one. Free molecules and solids were relaxed in rev-vdW-DF2 too, in cells and meshes of their own, and each method has one cutoff for them and the slab. Atoms count as bonded within 1.22 times the sum of their covalent radii plus 0.1 Å, and hollows of different stacking aren't told apart. Wavenumbers are with the slab held still, so by the reduced mass the stretch of a bond to one of its atoms is too low, by up to about half where that atom is much the lighter.", "search": "The learned potential PET-MAD relaxed 112 starts, which were made by docking it at random sites. It then tried 64 changes to the lowest. Another learned potential relaxed 144 more starts. DFT relaxed 5 of the proposed structures.", "known_errors": ["Against 9 binding energies of H, O and small molecules on Ru, Rh and Ir, derived from measurements, the mean absolute error was 0.33 eV (29% of the mean size) in rev-vdW-DF2, 0.49 (43%) in r²SCAN+rVV10, 0.33 (29%) in optB88-vdW and 0.29 (25%) in RPBE. In rev-vdW-DF2, all of them were too strong. RPBE's error is mostly that of NH₃ and two alkanes, which it binds too weakly or not at all. In rev-vdW-DF2, 7 differences between them of over 0.2 eV (0.61 on average) were 25% off, and 100% had the right sign. So rev-vdW-DF2 missed our pass mark (0.2 eV and 25%, with differences under 50% off and 85% right in sign). Trends between faces are barely tested. No measured case had a halogen, a precursor or a large ligand, or was on Mo or a compound.", "A random 75 early fragments were searched again, about three times as hard and from another seed. In rev-vdW-DF2 that found a state over 0.1 eV lower (3% of a mean formation energy) in 6 of them, by at most 0.8 eV. The larger ones among them had had about 50 to 65 starts on PET-MAD, where later ones have 112."], "first_starts_that_became_something_else_on_PET-MAD": {"CH2CNC* + H*": 4, "CH2C(C)NH*": 1, "cyclo[C(CH2)CNH]*": 1, "CH2C* + CNH*": 1}, "formation_energy_eV": {"reaction": "3 CH4(g) + NH3(g) → CH2CNHC* + 6 H2(g)", "rev-vdW-DF2": 4.23, "r²SCAN+rVV10": 4.65, "optB88-vdW": 4.3, "RPBE": 5.63, "range": "1.40 eV, 30% of their mean size (0.42 eV without RPBE)", "signs": "agree"}, "in_rev-vdW-DF2": {"bonded": "C to 2 Co and 1 Si; C to 1 Co and 1 Si; C to 1 Co", "bonds_to_the_slab_Å": {"C1–Co(s)": [1.85, 1.91], "C1–Si(s)": [2.19], "C4–Si(s)": [1.88], "C4–Co(s)": [2.21], "C5–Co(s)": [2.12]}, "own_bonds_Å": {"C1–N2": 1.37, "N2–H3": 1.02, "N2–C4": 1.42, "C4–C5": 1.41, "C5–H6": 1.09, "C5–H7": 1.09}, "bader_charge_e": -1.34, "bader_charges_e": {"C1": -0.2, "N2": -1.1, "H3": 0.39, "C4": -0.36, "C5": -0.13, "H6": 0.05, "H7": 0.02}, "work_function_eV": {"clean": 4.79, "with_it": 4.39}, "d_band_centre_of_the_bonded_atoms_when_clean_eV": -1.15, "largest_move_of_a_slab_atom_Å": 0.22, "wavenumbers_cm-1": "121 193 285 306 392 401 462 519 591 675 698 845 909 1126 1198 1272 1373 1439 3008 3096 3364", "poses_and_their_eV_above_it_on_the_structures_mesh": [["C to 2 Co and 1 Si; C to 1 Co and 1 Si; C to 1 Co", 0.0], ["C to 1 Co (×2); C to 1 Co and 1 Si", 0.04], ["C to 2 Co and 2 Si; C to 1 Co and 1 Si; C to 1 Si", 0.11], ["C to 2 Co and 2 Si; C to 1 Co", 0.3]], "structure_Å": "C1 0.00 0.00 0.81; N2 0.51 0.75 1.83; H3 -0.13 1.02 2.58; C4 1.61 1.60 1.56; C5 1.74 2.87 2.15; H6 2.74 3.30 2.27; H7 0.99 3.22 2.87; Co(s) 0.94 -0.43 -0.80; Si(s) -0.61 -1.98 0.10; Co(s) -1.62 0.18 -0.08; Si(s) 2.62 1.06 0.07; Co(s) 1.41 3.22 0.08"}, "run_times": ["a search for a fragment's poses with the learned potential PET-MAD (103 atoms): 598 s on 16 vCPUs (AMD EPYC).", "relaxations with a learned potential, and not DFT (103 atoms): 26 s on one shared H100.", "rev-vdW-DF2 relaxation of a slab, 6 runs (96 to 103 atoms): 26 to 366 s each on 16 vCPUs (AMD EPYC, Intel Xeon).", "rev-vdW-DF2 single point on a slab, with a search for lower electronic states, 3 runs (96 to 103 atoms): 18 to 410 s each on 16 vCPUs (AMD EPYC).", "r²SCAN+rVV10 single point on a slab, with a search for lower electronic states, 2 runs (96 to 103 atoms): 145 to 173 s each on 16 vCPUs (AMD EPYC).", "optB88-vdW single point on a slab, with a search for lower electronic states, 2 runs (96 to 103 atoms): 42 to 54 s each on 16 vCPUs (AMD EPYC).", "RPBE single point on a slab, with a search for lower electronic states, 2 runs (96 to 103 atoms): 36 to 129 s each on 16 vCPUs (AMD EPYC, Intel Xeon).", "rev-vdW-DF2 force constants of an adsorbate by finite differences in the DFT code, 2 runs (103 atoms): 823 to 1,195 s each on 16 vCPUs (Intel Xeon)."]}